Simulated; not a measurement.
{"formula": "ScPt9Ga2", "space_group": "P4/mmm", "property": "orbital make-up of the electronic states", "method": {"name": "r²SCAN, with Löwdin's projections of the states", "program": "our DFT code", "known_error": "In our tests on 61 crystals, our DFT code and VASP agreed within 0.05 eV on a centre and 1 point on a share nine times in ten, but another choice of orbitals often changes a share by 10 to 60% of itself, and typically moves a centre by 0.1 eV, or by 0.3 for an early metal's d and 0.7 for a metal's p."}, "notes": ["Our DFT code projects the states on free atoms' orbitals, made orthogonal by Löwdin's method, and our own script averages over energy, so counts and shares are approximate.", "A shell's centre is the mean energy of the middle 80% of its filled states, over all its element's atoms, and its marks are the means around their 10% and 90% points. Its count includes its share of the bonds, so a formally empty shell has one too.", "Energies are from the Fermi level, and states are counted down to −12 eV, or −17 for Sc 3d, Ga 4s and Ga 4p. A shell may have gaps between its marks, so its centre is a mean and needn't be a level. Weight in a distant band can pull a mark far out, and the centre too.", "Densities of states are of both spins, and are converged to about 5%, except beside narrow peaks and in dips. Those at the Fermi level are averaged over about 0.1 eV, so beside a steep edge they take in its tail.", "The rest of the states lies in shells that aren't named, such as most elements' outer s, or in no orbital, as between the atoms. Most metals' empty p shells aren't projected on, so their neighbours' counts and shares take in part of that weight.", "The d shell of Sc is wide enough to take in part of the neighbours' states, so its weight in the filled states and at the Fermi level can be too high.", "These states are calculated without spin–orbit coupling, which would split Pt 5d."], "structure": {"cell": {"a": 3.937, "c": 11.773}, "sites": [["Sc", "1a", 0, 0, 0], ["Pt", "1c", 0.5, 0.5, 0], ["Pt", "2e", 0, 0.5, 0.5], ["Pt", "2h", 0.5, 0.5, 0.3355], ["Pt", "4i", 0, 0.5, 0.1706], ["Ga", "2g", 0, 0, 0.3372]], "relaxed_in": "r²SCAN", "starting_structure": "a calculated one from the Alexandria database"}, "values": {"filled_shells": {"Sc 3d": {"electrons_per_atom": 1.9, "centre_eV": -3.15, "lower_mark_eV": -5.9, "upper_mark_eV": -0.8}, "Pt 5d": {"electrons_per_atom": 8.9, "centre_eV": -3.46, "lower_mark_eV": -5.9, "upper_mark_eV": -1.1}, "Ga 4s": {"electrons_per_atom": 1.3, "centre_eV": -6.8, "lower_mark_eV": -9.7, "upper_mark_eV": -0.8}, "Ga 4p": {"electrons_per_atom": 2.1, "centre_eV": -5.0, "lower_mark_eV": -7.8, "upper_mark_eV": -1.7}}, "states_at_the_fermi_level_per_eV_per_atom": 0.65, "mean_states_per_eV_per_atom_in_ranges_from_the_fermi_level": {"−1.5 to 0 eV": 0.78, "−0.3 to 0 eV": 0.64, "0 to 0.3 eV": 0.54, "0 to 1.5 eV": 0.24}, "shares_at_the_fermi_level_percent": {"Pt 5d": 89, "Ga 4p": 2, "Sc 3d": 2, "Ga 4s": 1, "the rest": 7}, "states_at_the_fermi_level_per_eV_per_atom_of_its_element": {"Sc 3d": 0.13, "Pt 5d": 0.77, "Ga 4s": 0.028, "Ga 4p": 0.067}}, "ground_state": {"method": "r²SCAN", "program": "our DFT code", "energy_above_hull_meV_per_atom": 7, "magnetic_order": "none"}, "notes_on_the_results": {"notes": ["Within 1.5 eV of the Fermi level the density of states, per eV and atom and averaged over about 0.1 eV, is highest (1.18) at the lower end of that range. Within 1.5 eV of the Fermi level it is lowest (0.061) at +0.80 eV."]}, "run_times": {"this_property": ["Our DFT code, r²SCAN single point with density of states (12 atoms, 243 k-points, 1,734-point k-mesh for the density of states): 32 s on 16 vCPUs (Intel Xeon)."]}}